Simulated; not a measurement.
{"formula": "Ga2S3", "space_group": "I4_1md", "property": "Seebeck coefficient against doping and temperature", "of": {"carriers": "holes"}, "method": {"name": "Boltzmann equation at a constant relaxation time, on r²SCAN's bands with spin–orbit coupling and without rVV10", "program": "The DFT code and BoltzTraP2 26.3.1", "known_error": "In our only tests with gaps over 1 eV in r²SCAN, on three oxides and TiCoSb, whose gaps reach 2.2 eV, it fell short of all 14 measured coefficients, typically by a third."}, "notes": ["BoltzTraP2 interpolated the bands from 150 k-points that symmetry leaves distinct, and misses further points near the edges by about 1 meV.", "Each mass is that of one parabolic band with as many holes and the same conductivity or Seebeck coefficient.", "The values without an axis are for grains of all orientations side by side.", "While one sign of carrier conducts, the coefficient depends on how the relaxation time changes with energy, and not on its length. The second set of values has scattering in proportion to the density of states, which in doped crystals missed measurements by more, nearly always falling short, and sometimes had the wrong sign.", "The highest power factor is sought among the dopings of 10¹⁷ to 10²¹ per cm³ that give the coefficient the carriers' own sign, and leave the Fermi level within 0.5 eV of the gap.", "Doping only moves the Fermi level in the static crystal's bands, which is crude at 10²¹ per cm³. Phonon drag and polarons are left out, and whether the crystal can be so doped or so heated isn't calculated.", "The remaining notes are on the crystal's structure and ground state.", "The gap in r²SCAN+rVV10 is typically 20 to 30% too narrow, by our tests."], "caution": "The crystal's structure or ground state is in some doubt; see the notes after the results.", "values": {"net_doping_per_cm3": [1e+18, 1e+19, 1e+20, 1e+21], "seebeck_coefficient_microvolt_per_K": {"300 K": [600, 403, 218, 76], "600 K": [700, 502, 307, 130], "900 K": [749, 551, 354, 165]}, "seebeck_coefficient_with_scattering_by_density_of_states_microvolt_per_K": {"300 K": [502, 309, 147, 33], "600 K": [622, 425, 234, 72], "900 K": [682, 483, 288, 107]}, "seebeck_coefficient_by_axis_microvolt_per_K": {"a": {"300 K": [601, 405, 220, 78], "600 K": [703, 505, 310, 133], "900 K": [752, 554, 356, 167]}, "c": {"300 K": [587, 390, 203, 56], "600 K": [675, 477, 281, 102], "900 K": [722, 524, 327, 138]}}, "conductivity_over_relaxation_time_1e18_per_ohm_m_s": {"300 K": [0.023, 0.23, 2.3, 21], "600 K": [0.021, 0.21, 2.1, 19], "900 K": [0.018, 0.18, 1.8, 16]}, "conductivity_over_relaxation_time_by_axis_1e18_per_ohm_m_s": {"a": {"300 K": [0.031, 0.31, 3.1, 29], "600 K": [0.029, 0.29, 2.8, 26], "900 K": [0.024, 0.24, 2.4, 22]}, "c": {"300 K": [0.0086, 0.085, 0.82, 6.2], "600 K": [0.0067, 0.067, 0.65, 5.0], "900 K": [0.005, 0.05, 0.49, 3.9]}}, "fermi_level_below_the_valence_band_top_eV": {"300 K": [-0.1, -0.04, 0.03, 0.15], "600 K": [-0.28, -0.16, -0.03, 0.13], "900 K": [-0.48, -0.3, -0.12, 0.09]}, "conductivity_mass_in_electron_masses": {"300 K": [1.2, 1.2, 1.2, 1.3], "600 K": [1.3, 1.3, 1.3, 1.5], "900 K": [1.6, 1.6, 1.6, 1.8]}, "seebeck_mass_in_electron_masses": {"300 K": [2.3, 2.3, 2.4, 2.6], "600 K": [2.5, 2.5, 2.5, 2.5], "900 K": [2.4, 2.4, 2.4, 2.3]}, "highest_power_factor_over_relaxation_time_1e10_W_per_m_K2_s": {"300 K": 14, "600 K": 33, "900 K": 43}, "doping_at_that_power_factor_per_cm3": {"300 K": 4e+20, "600 K": 7e+20, "900 K": 9e+20}, "seebeck_coefficient_at_that_power_factor_microvolt_per_K": {"300 K": 125, "600 K": 157, "900 K": 177}, "gap_of_these_bands_eV": 3.13}, "structure": {"cell": {"a": 6.737, "c": 10.522}, "sites": [["Ga", "8b", 0, 0.2333, 0], ["S", "4a", 0, 0, 0.6258], ["S", "8b", 0, 0.2493, 0.2165]], "relaxed_in": "r²SCAN+rVV10", "starting_structure": "a calculated one from the Alexandria database"}, "ground_state": {"method": "r²SCAN+rVV10", "program": "dft", "energy_above_hull_meV_per_atom": 31, "magnetic_order": "none"}, "notes_on_the_results": {"notes": ["The bands have a gap of 3.13 eV, against a gap of 3.15 eV without spin–orbit coupling.", "Within 0.3 eV of their top, the valence bands have maxima at Γ (one valley) and at Γ (one valley, 0.03 eV lower).", "The remaining notes are on the crystal's structure and ground state.", "The crystal lies 31 meV per atom above another structure of this formula, a measured one (COD 8101056) in space group Cc."]}, "run_times": {"this_property": ["r²SCAN single point, 2 runs (10 atoms): 9 s (75 k-points) and 12 s (200 k-points) on 4 vCPUs (AMD EPYC).", "r²SCAN single point with band energies, 2 runs (10 atoms, 75 k-points): 9 s (bands at 8 k-points) and 15 s (bands at 34 k-points) on 4 vCPUs (AMD EPYC).", "r²SCAN+SOC single point with band energies, 3 runs (10 atoms, 75 k-points): from 14 s (bands at 27 k-points) to 27 s (bands at 91 k-points) on 16 vCPUs (AMD EPYC), summing to 61 s.", "BoltzTraP2, band interpolation and Boltzmann transport (10 atoms, 20 bands, 150 irreducible k-points): 7 s on 4 vCPUs (Intel Xeon).", "BoltzTraP2, band interpolation and search for valleys (10 atoms, 20 bands, 150 irreducible k-points): 3 s on 4 vCPUs (Intel Xeon).", "Together these used 20 vCPU-minutes."]}}